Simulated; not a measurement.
{"formula": "Hf3ZrC4", "space_group": "Pm-3m", "property": "plasma frequency and Fermi velocity", "method": {"name": "r²SCAN", "program": "The DFT code and BoltzTraP2 26.3.1", "known_error": "In our tests on 28 metals, its plasma frequencies missed the measured ones by 13% in the median and were mostly too high, most of all in the magnets Fe and FeSn, at 1.7 and 2.6 times the measured."}, "notes": ["BoltzTraP2 interpolated the bands from 8990 irreducible k-points. The sums over the Fermi surface are at 300 K, without spin–orbit coupling. The plasma frequency is Drude's, unscreened. All electrons are taken to have one mean free path λ, which isn't calculated. Correlations that make electrons heavier are left out."], "structure": {"cell": {"a": 4.658}, "sites": [["Hf", "3c", 0, 0.5, 0.5], ["Zr", "1a", 0, 0, 0], ["C", "1b", 0.5, 0.5, 0.5], ["C", "3d", 0.5, 0, 0]], "relaxed_in": "r²SCAN", "starting_structure": "a calculated one from the Alexandria database"}, "values": {"plasma_frequency_eV": 3.27, "rms_fermi_velocity_1e5_m_per_s": 6.58, "resistivity_times_mean_free_path_1e-16_ohm_m2": 32.5}, "ground_state": {"method": "r²SCAN", "program": "dft", "energy_above_hull_meV_per_atom": 4, "magnetic_order": "none"}, "run_times": {"this_property": ["r²SCAN single point with band energies, 3 runs (8 atoms, 500 k-points): from 11 s (bands at 40 k-points) to 20 s (bands at 204 k-points) on 4 vCPUs (Intel Xeon), summing to 44 s.", "r²SCAN single point with band energies, 14 runs (8 atoms, 500 k-points): from 6 s (bands at 320 k-points) to 23 s (bands at 2,247 k-points) on 16 vCPUs (AMD EPYC), summing to 3.1 min.", "BoltzTraP2, band interpolation and Boltzmann transport, 5 runs (8 atoms, 9 bands): from 11 s (40 irreducible k-points) to 32 s (1,240 irreducible k-points) on 4 vCPUs (Intel Xeon), summing to 85 s.", "BoltzTraP2, band interpolation and Boltzmann transport, 2 runs (8 atoms, 9 bands): 2.9 min (3,311 irreducible k-points) and 18 min (8,990 irreducible k-points) on 32 vCPUs (AMD EPYC).", "Together these used 12 vCPU-hours."]}}